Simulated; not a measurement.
{"formula": "CaMgZn2Ga2", "space_group": "P-3m1", "property": "Bader charges", "method": {"name": "r²SCAN, with Bader's analysis of the density", "program": "our DFT code", "known_error": "In our tests on over 100 crystals, our DFT code's and VASP's mean charges of an element differed by 0.01 e in the median, and by about 0.3 e at most, in perchlorates, where our DFT code's match a calculation with all the electrons."}, "notes": ["A Bader charge is not an oxidation state: in a salt it's usually smaller, and in an alloy it also counts how the atoms share the space.", "Our own script averages the atoms' charges, and gives any maximum of the density on a bond between two like atoms of a non-metal or metalloid to those atoms.", "Electrons between the atoms, as in an electride, count as an atom's unless the density has a maximum there."], "structure": {"cell": {"a": 4.335, "c": 7.082}, "sites": [["Ca", "1a", 0, 0, 0], ["Mg", "1b", 0, 0, 0.5], ["Zn", "2d", "1/3", "2/3", 0.2912], ["Ga", "2d", "1/3", "2/3", 0.7238]], "relaxed_in": "r²SCAN", "starting_structure": "a calculated one from the Alexandria database"}, "values": {"mean_charges_e": {"Ca": 1.37, "Mg": 1.58, "Zn": -0.61, "Ga": -0.86}, "mean_basin_volumes_Å3": {"Ca": 14.5, "Mg": 6.4, "Zn": 21.7, "Ga": 25.4}}, "ground_state": {"method": "r²SCAN", "program": "our DFT code", "energy_above_hull_meV_per_atom": 44, "magnetic_order": "none"}, "run_times": {"this_property": ["Our DFT code, r²SCAN single point with Bader charges (6 atoms, 972 k-points): 20 s on 4 vCPUs (AMD EPYC)."]}}